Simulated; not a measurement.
{"series": "A free film of ZrO2 with faces that come from the fluorite cube's {100}, 4 layers of cations thick, with its lattice free, bare", "what_changes": "the phase and its face", "about": "These values are gathered from the members' own records, and the series may have further members that aren't given here. A pair of members is compared in the methods that have both. The methods disagree on it if two put it in opposite orders, each by more than any stated margin, and it's otherwise too close to tell if one is within that margin. Signs are counted likewise. A percentage is null where the mean size is within the margin. Agreement between methods doesn't show that they're right.", "quantities": [{"quantity": "the mean surface energy of its two faces, in J/m²", "methods_and_checks": ["Single points, in VASP unless another code is named, on r²SCAN+rVV10 structures that the learned potential PET-MAD searched, at 0 K with static nuclei. One-shot HSE06 is HSE06's energy and levels on r²SCAN+rVV10's orbitals, without self-consistency. r²SCAN+rVV10's bare surface energies, as means over Wulff shapes, against 17 measured on oxides, nearly all by calorimetry on powders: 28% off on average (our mark is 25%), and 7 are too large in size; the changes between them are 79% off (mark 50%), and 37 of 49 go the right way. This missed our marks. The measurements disagree too: monoclinic ZrO2 has 3.45 J/m² by its heat of solution (Radha et al., 2009), and 1.93 by that of adsorbing water (Drazin and Castro, 2015). r²SCAN+rVV10's shifts of the outer atoms, against 18 from diffraction on TiO2, Al2O3, MgO and ZnO: 64% off on average (our mark is 40%), and 12 are too large in size; 16 of 18 have the right sign. This missed our marks. A search with twice the effort, from another seed, found a lower form, by over 0.02 J/m², in 0 of 40 bare films that keep their phase. The largest gain was 0.00 J/m², or 0% of their mean surface energy. The records give the forms so found, but a film with no such start may have missed as much."], "members": [{"member": "monoclinic (P2₁/c), (001)", "note": "It has left its phase, as it was cut."}, {"member": "polar orthorhombic (Pca2₁), (001)", "note": "It has left its phase, as it was cut. DFT relaxed no start in that phase."}, {"member": "polar orthorhombic (Pca2₁), (010)", "note": "It isn't the lowest form, as even at the crystal's own lattice a film that we count as having left this phase lies 0.29 J/m² lower in r²SCAN+rVV10.", "r²SCAN+rVV10": 2.045, "r²SCAN": 1.809, "PBEsol": 1.665, "LDA": 1.899, "one-shot HSE06": 1.694, "HSE06": 1.69}, {"member": "polar orthorhombic (Pca2₁), (100)", "note": "It isn't the lowest form, as even at the crystal's own lattice a film that we count as having left this phase lies 0.39 J/m² lower in r²SCAN+rVV10.", "r²SCAN+rVV10": 2.084, "r²SCAN": 1.833, "PBEsol": 1.722, "LDA": 1.982, "one-shot HSE06": 1.704, "HSE06": 1.702}, {"member": "tetragonal (P4₂/nmc), (001)", "note": "It narrowly fails our marks, and is counted as having left its phase, though it may only be a distorted form of that. The levels' k-mesh misses the film's lowest empty level, so its electron affinity and gap aren't given."}, {"member": "tetragonal (P4₂/nmc), (110)", "note": "It keeps its phase only while its symmetry is held. It isn't the lowest form, as even at the crystal's own lattice a film that we count as having left this phase lies 0.64 J/m² lower in r²SCAN+rVV10.", "r²SCAN+rVV10": 2.271, "r²SCAN": 2.038, "PBEsol": 1.926, "LDA": 2.172, "one-shot HSE06": 1.914, "HSE06": 1.912}], "agreement": {"margin": 0.02, "all methods": {"on_each_member's_sign": {"agree": 3, "disagree": 0}, "on_each_pair's_order": {"agree": 2, "disagree": 0, "too_close_to_tell": 1}}, "r²SCAN against r²SCAN+rVV10": {"on_each_member's_sign": {"agree": 3, "disagree": 0}, "on_each_pair's_order": {"agree": 3, "disagree": 0}, "mean_difference": -0.24, "mean_absolute_difference_as_percent_of_the_mean_size": 11.3, "mean_absolute_difference_in_changes_between_members_as_percent_of_their_mean_size": 8.0}, "PBEsol against r²SCAN+rVV10": {"on_each_member's_sign": {"agree": 3, "disagree": 0}, "on_each_pair's_order": {"agree": 3, "disagree": 0}, "mean_difference": -0.362, "mean_absolute_difference_as_percent_of_the_mean_size": 17.0, "mean_absolute_difference_in_changes_between_members_as_percent_of_their_mean_size": 15.5}, "LDA against r²SCAN+rVV10": {"on_each_member's_sign": {"agree": 3, "disagree": 0}, "on_each_pair's_order": {"agree": 3, "disagree": 0}, "mean_difference": -0.116, "mean_absolute_difference_as_percent_of_the_mean_size": 5.4, "mean_absolute_difference_in_changes_between_members_as_percent_of_their_mean_size": 20.8}, "one-shot HSE06 against r²SCAN+rVV10": {"on_each_member's_sign": {"agree": 3, "disagree": 0}, "on_each_pair's_order": {"agree": 2, "disagree": 0, "too_close_to_tell": 1}, "mean_difference": -0.363, "mean_absolute_difference_as_percent_of_the_mean_size": 17.0, "mean_absolute_difference_in_changes_between_members_as_percent_of_their_mean_size": 12.8}, "HSE06 against r²SCAN+rVV10": {"on_each_member's_sign": {"agree": 3, "disagree": 0}, "on_each_pair's_order": {"agree": 2, "disagree": 0, "too_close_to_tell": 1}, "mean_difference": -0.365, "mean_absolute_difference_as_percent_of_the_mean_size": 17.1, "mean_absolute_difference_in_changes_between_members_as_percent_of_their_mean_size": 11.9}}}, {"quantity": "the film's energy over the compound's usual crystal, in meV per cation", "methods_and_checks": ["Single points, in VASP unless another code is named, on r²SCAN+rVV10 structures that the learned potential PET-MAD searched, at 0 K with static nuclei. One-shot HSE06 is HSE06's energy and levels on r²SCAN+rVV10's orbitals, without self-consistency. r²SCAN+rVV10's bare surface energies, as means over Wulff shapes, against 17 measured on oxides, nearly all by calorimetry on powders: 28% off on average (our mark is 25%), and 7 are too large in size; the changes between them are 79% off (mark 50%), and 37 of 49 go the right way. This missed our marks. The measurements disagree too: monoclinic ZrO2 has 3.45 J/m² by its heat of solution (Radha et al., 2009), and 1.93 by that of adsorbing water (Drazin and Castro, 2015). r²SCAN+rVV10's shifts of the outer atoms, against 18 from diffraction on TiO2, Al2O3, MgO and ZnO: 64% off on average (our mark is 40%), and 12 are too large in size; 16 of 18 have the right sign. This missed our marks. A search with twice the effort, from another seed, found a lower form, by over 0.02 J/m², in 0 of 40 bare films that keep their phase. The largest gain was 0.00 J/m², or 0% of their mean surface energy. The records give the forms so found, but a film with no such start may have missed as much."], "members": [{"member": "monoclinic (P2₁/c), (001)", "note": "It has left its phase, as it was cut.", "r²SCAN+rVV10": 515.2, "r²SCAN": 423.7, "PBEsol": 397.5, "LDA": 497.3, "one-shot HSE06": 366.6, "HSE06": 367.4}, {"member": "polar orthorhombic (Pca2₁), (001)", "note": "It has left its phase, as it was cut. DFT relaxed no start in that phase.", "r²SCAN+rVV10": 515.2, "r²SCAN": 423.7, "PBEsol": 397.6, "LDA": 497.2, "one-shot HSE06": 366.7, "HSE06": 367.5}, {"member": "polar orthorhombic (Pca2₁), (010)", "note": "It isn't the lowest form, as even at the crystal's own lattice a film that we count as having left this phase lies 0.29 J/m² lower in r²SCAN+rVV10.", "r²SCAN+rVV10": 890.2, "r²SCAN": 806.8, "PBEsol": 748.8, "LDA": 834.4, "one-shot HSE06": 770.9, "HSE06": 769.9}, {"member": "polar orthorhombic (Pca2₁), (100)", "note": "It isn't the lowest form, as even at the crystal's own lattice a film that we count as having left this phase lies 0.39 J/m² lower in r²SCAN+rVV10.", "r²SCAN+rVV10": 871.6, "r²SCAN": 786.2, "PBEsol": 744.0, "LDA": 836.1, "one-shot HSE06": 746.8, "HSE06": 746.1}, {"member": "tetragonal (P4₂/nmc), (001)", "note": "It narrowly fails our marks, and is counted as having left its phase, though it may only be a distorted form of that. The levels' k-mesh misses the film's lowest empty level, so its electron affinity and gap aren't given.", "r²SCAN+rVV10": 543.1, "r²SCAN": 458.3, "PBEsol": 435.6, "LDA": 526.7, "one-shot HSE06": 412.4, "HSE06": 413.3}, {"member": "tetragonal (P4₂/nmc), (110)", "note": "It keeps its phase only while its symmetry is held. It isn't the lowest form, as even at the crystal's own lattice a film that we count as having left this phase lies 0.64 J/m² lower in r²SCAN+rVV10.", "r²SCAN+rVV10": 998.3, "r²SCAN": 921.0, "PBEsol": 873.7, "LDA": 951.1, "one-shot HSE06": 886.6, "HSE06": 884.7}], "agreement": {"margin": 4.0, "all methods": {"on_each_member's_sign": {"agree": 6, "disagree": 0}, "on_each_pair's_order": {"agree": 13, "disagree": 0, "too_close_to_tell": 2}}, "r²SCAN against r²SCAN+rVV10": {"on_each_member's_sign": {"agree": 6, "disagree": 0}, "on_each_pair's_order": {"agree": 14, "disagree": 0, "too_close_to_tell": 1}, "mean_difference": -85.7, "mean_absolute_difference_as_percent_of_the_mean_size": 11.9, "mean_absolute_difference_in_changes_between_members_as_percent_of_their_mean_size": 2.5}, "PBEsol against r²SCAN+rVV10": {"on_each_member's_sign": {"agree": 6, "disagree": 0}, "on_each_pair's_order": {"agree": 14, "disagree": 0, "too_close_to_tell": 1}, "mean_difference": -123.0, "mean_absolute_difference_as_percent_of_the_mean_size": 17.0, "mean_absolute_difference_in_changes_between_members_as_percent_of_their_mean_size": 5.3}, "LDA against r²SCAN+rVV10": {"on_each_member's_sign": {"agree": 6, "disagree": 0}, "on_each_pair's_order": {"agree": 13, "disagree": 0, "too_close_to_tell": 2}, "mean_difference": -31.8, "mean_absolute_difference_as_percent_of_the_mean_size": 4.4, "mean_absolute_difference_in_changes_between_members_as_percent_of_their_mean_size": 7.8}, "one-shot HSE06 against r²SCAN+rVV10": {"on_each_member's_sign": {"agree": 6, "disagree": 0}, "on_each_pair's_order": {"agree": 14, "disagree": 0, "too_close_to_tell": 1}, "mean_difference": -131.0, "mean_absolute_difference_as_percent_of_the_mean_size": 18.1, "mean_absolute_difference_in_changes_between_members_as_percent_of_their_mean_size": 7.2}, "HSE06 against r²SCAN+rVV10": {"on_each_member's_sign": {"agree": 6, "disagree": 0}, "on_each_pair's_order": {"agree": 14, "disagree": 0, "too_close_to_tell": 1}, "mean_difference": -131.0, "mean_absolute_difference_as_percent_of_the_mean_size": 18.1, "mean_absolute_difference_in_changes_between_members_as_percent_of_their_mean_size": 6.7}}}, {"quantity": "the film's gap, in eV", "methods_and_checks": ["Single points, in VASP unless another code is named, on r²SCAN+rVV10 structures that the learned potential PET-MAD searched, at 0 K with static nuclei. One-shot HSE06 is HSE06's energy and levels on r²SCAN+rVV10's orbitals, without self-consistency. The crystals' ionisation energies in HSE06, one-shot or self-consistent, against 9 from photoemission on oxides and GaN: 7% off on average (our mark is 10%), and 3 are too large in size; the changes between them are 71% off (mark 50%), and 24 of 27 go the right way. This missed our marks. A search with twice the effort, from another seed, found a lower form, by over 0.02 J/m², in 0 of 40 bare films that keep their phase. The largest gain was 0.00 J/m², or 0% of their mean surface energy. The records give the forms so found, but a film with no such start may have missed as much. One-shot gaps are wider than self-consistent ones by 10% in TiO2, 32% in CeO2, and within 5% of them in our other compounds that had both."], "members": [{"member": "monoclinic (P2₁/c), (001)", "note": "It has left its phase, as it was cut.", "r²SCAN+rVV10": 4.71, "one-shot HSE06": 5.97, "HSE06": 5.85}, {"member": "polar orthorhombic (Pca2₁), (001)", "note": "It has left its phase, as it was cut. DFT relaxed no start in that phase.", "r²SCAN+rVV10": 4.71, "one-shot HSE06": 5.97, "HSE06": 5.85}, {"member": "polar orthorhombic (Pca2₁), (010)", "note": "It isn't the lowest form, as even at the crystal's own lattice a film that we count as having left this phase lies 0.29 J/m² lower in r²SCAN+rVV10.", "r²SCAN+rVV10": 4.05, "one-shot HSE06": 5.2, "HSE06": 5.1}, {"member": "polar orthorhombic (Pca2₁), (100)", "note": "It isn't the lowest form, as even at the crystal's own lattice a film that we count as having left this phase lies 0.39 J/m² lower in r²SCAN+rVV10.", "r²SCAN+rVV10": 3.4, "one-shot HSE06": 4.59, "HSE06": 4.45}, {"member": "tetragonal (P4₂/nmc), (001)", "note": "It narrowly fails our marks, and is counted as having left its phase, though it may only be a distorted form of that. The levels' k-mesh misses the film's lowest empty level, so its electron affinity and gap aren't given."}, {"member": "tetragonal (P4₂/nmc), (110)", "note": "It keeps its phase only while its symmetry is held. It isn't the lowest form, as even at the crystal's own lattice a film that we count as having left this phase lies 0.64 J/m² lower in r²SCAN+rVV10.", "r²SCAN+rVV10": 3.51, "one-shot HSE06": 4.69, "HSE06": 4.6}], "agreement": {"margin": 0.05, "all methods": {"on_each_member's_sign": {"agree": 5, "disagree": 0}, "on_each_pair's_order": {"agree": 9, "disagree": 0, "too_close_to_tell": 1}}, "one-shot HSE06 against r²SCAN+rVV10": {"on_each_member's_sign": {"agree": 5, "disagree": 0}, "on_each_pair's_order": {"agree": 9, "disagree": 0, "too_close_to_tell": 1}, "mean_difference": 1.21, "mean_absolute_difference_as_percent_of_the_mean_size": 29.6, "mean_absolute_difference_in_changes_between_members_as_percent_of_their_mean_size": 7.9}, "HSE06 against r²SCAN+rVV10": {"on_each_member's_sign": {"agree": 5, "disagree": 0}, "on_each_pair's_order": {"agree": 9, "disagree": 0, "too_close_to_tell": 1}, "mean_difference": 1.09, "mean_absolute_difference_as_percent_of_the_mean_size": 26.8, "mean_absolute_difference_in_changes_between_members_as_percent_of_their_mean_size": 7.1}}}, {"quantity": "the crystal's ionisation energy through the film's faces, as their mean, in eV", "methods_and_checks": ["Single points, in VASP unless another code is named, on r²SCAN+rVV10 structures that the learned potential PET-MAD searched, at 0 K with static nuclei. One-shot HSE06 is HSE06's energy and levels on r²SCAN+rVV10's orbitals, without self-consistency. The crystals' ionisation energies in HSE06, one-shot or self-consistent, against 9 from photoemission on oxides and GaN: 7% off on average (our mark is 10%), and 3 are too large in size; the changes between them are 71% off (mark 50%), and 24 of 27 go the right way. This missed our marks. A search with twice the effort, from another seed, found a lower form, by over 0.02 J/m², in 0 of 40 bare films that keep their phase. The largest gain was 0.00 J/m², or 0% of their mean surface energy. The records give the forms so found, but a film with no such start may have missed as much. One-shot gaps are wider than self-consistent ones by 10% in TiO2, 32% in CeO2, and within 5% of them in our other compounds that had both."], "members": [{"member": "monoclinic (P2₁/c), (001)", "note": "It has left its phase, as it was cut."}, {"member": "polar orthorhombic (Pca2₁), (001)", "note": "It has left its phase, as it was cut. DFT relaxed no start in that phase."}, {"member": "polar orthorhombic (Pca2₁), (010)", "note": "It isn't the lowest form, as even at the crystal's own lattice a film that we count as having left this phase lies 0.29 J/m² lower in r²SCAN+rVV10.", "r²SCAN+rVV10": 7.8, "one-shot HSE06": 8.55, "HSE06": 8.57}, {"member": "polar orthorhombic (Pca2₁), (100)", "note": "It isn't the lowest form, as even at the crystal's own lattice a film that we count as having left this phase lies 0.39 J/m² lower in r²SCAN+rVV10.", "r²SCAN+rVV10": 8.08, "one-shot HSE06": 8.83, "HSE06": 8.87}, {"member": "tetragonal (P4₂/nmc), (001)", "note": "It narrowly fails our marks, and is counted as having left its phase, though it may only be a distorted form of that. The levels' k-mesh misses the film's lowest empty level, so its electron affinity and gap aren't given."}, {"member": "tetragonal (P4₂/nmc), (110)", "note": "It keeps its phase only while its symmetry is held. It isn't the lowest form, as even at the crystal's own lattice a film that we count as having left this phase lies 0.64 J/m² lower in r²SCAN+rVV10.", "r²SCAN+rVV10": 8.26, "one-shot HSE06": 8.99, "HSE06": 9.02}], "agreement": {"margin": 0.05, "all methods": {"on_each_member's_sign": {"agree": 3, "disagree": 0}, "on_each_pair's_order": {"agree": 3, "disagree": 0}}, "one-shot HSE06 against r²SCAN+rVV10": {"on_each_member's_sign": {"agree": 3, "disagree": 0}, "on_each_pair's_order": {"agree": 3, "disagree": 0}, "mean_difference": 0.743, "mean_absolute_difference_as_percent_of_the_mean_size": 9.2, "mean_absolute_difference_in_changes_between_members_as_percent_of_their_mean_size": 4.3}, "HSE06 against r²SCAN+rVV10": {"on_each_member's_sign": {"agree": 3, "disagree": 0}, "on_each_pair's_order": {"agree": 3, "disagree": 0}, "mean_difference": 0.773, "mean_absolute_difference_as_percent_of_the_mean_size": 9.6, "mean_absolute_difference_in_changes_between_members_as_percent_of_their_mean_size": 6.5}}}, {"quantity": "the mean strain of the free lattice, in per cent", "methods_and_checks": ["Single points, in VASP unless another code is named, on r²SCAN+rVV10 structures that the learned potential PET-MAD searched, at 0 K with static nuclei. One-shot HSE06 is HSE06's energy and levels on r²SCAN+rVV10's orbitals, without self-consistency. It hasn't been checked against measurements. A search with twice the effort, from another seed, found a lower form, by over 0.02 J/m², in 0 of 40 bare films that keep their phase. The largest gain was 0.00 J/m², or 0% of their mean surface energy. The records give the forms so found, but a film with no such start may have missed as much."], "members": [{"member": "monoclinic (P2₁/c), (001)", "note": "It has left its phase, as it was cut.", "r²SCAN+rVV10": -0.95}, {"member": "polar orthorhombic (Pca2₁), (001)", "note": "It has left its phase, as it was cut. DFT relaxed no start in that phase.", "r²SCAN+rVV10": -0.64}, {"member": "polar orthorhombic (Pca2₁), (010)", "note": "It isn't the lowest form, as even at the crystal's own lattice a film that we count as having left this phase lies 0.29 J/m² lower in r²SCAN+rVV10.", "r²SCAN+rVV10": 0.49}, {"member": "polar orthorhombic (Pca2₁), (100)", "note": "It isn't the lowest form, as even at the crystal's own lattice a film that we count as having left this phase lies 0.39 J/m² lower in r²SCAN+rVV10.", "r²SCAN+rVV10": 0.35}, {"member": "tetragonal (P4₂/nmc), (001)", "note": "It narrowly fails our marks, and is counted as having left its phase, though it may only be a distorted form of that. The levels' k-mesh misses the film's lowest empty level, so its electron affinity and gap aren't given.", "r²SCAN+rVV10": 0.36}, {"member": "tetragonal (P4₂/nmc), (110)", "note": "It keeps its phase only while its symmetry is held. It isn't the lowest form, as even at the crystal's own lattice a film that we count as having left this phase lies 0.64 J/m² lower in r²SCAN+rVV10.", "r²SCAN+rVV10": -2.0}]}, {"quantity": "the polar shift in the film's middle, as a percentage of the crystal's", "methods_and_checks": ["Single points, in VASP unless another code is named, on r²SCAN+rVV10 structures that the learned potential PET-MAD searched, at 0 K with static nuclei. One-shot HSE06 is HSE06's energy and levels on r²SCAN+rVV10's orbitals, without self-consistency. It hasn't been checked against measurements. A search with twice the effort, from another seed, found a lower form, by over 0.02 J/m², in 0 of 40 bare films that keep their phase. The largest gain was 0.00 J/m², or 0% of their mean surface energy. The records give the forms so found, but a film with no such start may have missed as much."], "members": [{"member": "polar orthorhombic (Pca2₁), (001)", "note": "It has left its phase, as it was cut. DFT relaxed no start in that phase."}, {"member": "polar orthorhombic (Pca2₁), (010)", "note": "It isn't the lowest form, as even at the crystal's own lattice a film that we count as having left this phase lies 0.29 J/m² lower in r²SCAN+rVV10.", "r²SCAN+rVV10": 108.0}, {"member": "polar orthorhombic (Pca2₁), (100)", "note": "It isn't the lowest form, as even at the crystal's own lattice a film that we count as having left this phase lies 0.39 J/m² lower in r²SCAN+rVV10.", "r²SCAN+rVV10": 79.0}]}]}